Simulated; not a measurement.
{"formula": "Y8GaP3Te4", "space_group": "R-3m", "property": "optical response and colour of a metal", "method": {"name": "r²SCAN+rVV10", "program": "dft", "known_error": "In our tests on 21 metals, its reflectance near 633 nm missed the measured one by 4 percentage points in the median, but by 19 to 28 in copper, TiN and AuAl₂, and in an earlier test by 38 in VN."}, "notes": ["The spectrum is that of independent particles, without local fields or spin–orbit coupling. The free electrons' damping isn't calculated, but taken as 0.1 eV. The transitions between bands are smeared by 0.1 eV, and their lifetimes, which would smooth peaks and dips, are left out.", "A reflectance is a flat surface's at normal incidence, and the colour is that of its mirror reflection in daylight. They and ε are means over polarisations. The film is free-standing and has that mean ε, and the sunlight is AM1.5G. The sphere is far smaller than the wavelength, and a value for a range is a mean over photon energy. The dip is the lowest clear local minimum from 390 to 750 nm, and its place is only rough.", "The lowest plasmon is taken as the first energy at which ε₁ rises through zero with an ε₂ under 2, or under 5 if that zero is sharp. The strongest peak of energy loss can lie far higher. Over 8 eV ε₁ often grazes zero, so the plasmon can be many eV wide, and another zero could have counted. Its energy hasn't been tested against measurement."], "values": {"unscreened_plasma_energy_of_free_electrons_eV": 3.05, "least_unscreened_plasma_energy_over_polarisations_eV": 2.49, "polarisation_of_plasmon_and_onset": "across c", "lowest_plasmon_eV": 15.93, "interband_onset_eV": null, "reflectance_percent": {"450 nm": 32, "550 nm": 26, "633 nm": 25, "650 nm": 25}, "permittivity_at_633_nm": {"ε1": 4.8, "ε2": 5.2}, "dip_in_reflectance": {"wavelength_nm": 600, "reflectance_percent": 24}, "interband_ε2": {"0.5 eV": 9.1, "0.75 eV": 9.9, "1 eV": 12, "1.25 eV": 8.9, "1.5 eV": 8.1, "2 eV": 5.0, "3 eV": 8.2, "5 eV": 10}, "colour_CIELAB": {"L*": 58, "a*": 0, "b*": -8, "C*": 8}, "sunlight_absorbed_by_an_opaque_piece_percent": 65, "daylight_through_a_10_nm_film_percent": 57, "width_of_hyperbolic_range_eV": 0.0, "absorption_of_a_small_sphere_in_water_um2_per_um3": {"400 to 700 nm": 12, "700 to 1350 nm": 11}, "mean_interband_ε2_from_800_to_2500_nm": 9.6}, "structure": {"cell": {"a": 8.302, "c": 21.047}, "sites": [["Y", "6c", 0, 0, 0.2627], ["Y", "18h", 0.1667, 0.8333, 0.5945], ["Ga", "3a", 0, 0, 0], ["P", "9e", 0.5, 0, 0], ["Te", "3b", 0, 0, 0.5], ["Te", "9d", 0.5, 0, 0.5]], "relaxed_in": "r²SCAN+rVV10", "starting_structure": "a calculated one from the Alexandria database"}, "ground_state": {"method": "r²SCAN+rVV10", "program": "dft", "energy_above_hull_meV_per_atom": 23, "magnetic_order": "none"}, "notes_on_the_results": {"notes": ["The free electrons' plasma energy is 3.05 eV (3.3 across c and 2.5 along c). The plasmon is given for light polarised across c, where the crystal conducts best. That polarisation's ε₁ first rises through zero at 1.30 eV, but with an ε₂ of 8.9 that is too damped to count as a plasmon. The lowest zero that is sharp, or has little loss, is the plasmon at 15.93 eV.", "Up to 8 eV, the mean ε₂ of the transitions between bands has local peaks of 13 at 0.9 eV and 10 at 4.9 eV. For light polarised across c, the ε₂ of the transitions between bands is already over 1 at 0.3 eV, the lowest energy that is looked at, so no onset is given. A clear window, in which it stays under 1 just above the plasmon, is looked for only where the plasmon lies under 5 eV.", "At 633 nm, depending on the polarisation, it reflects 23% across c and 29% along c, a contrast of 6 points.", "Between 0.5 and 5 eV, a small sphere of it in water absorbs with its most prominent peak at 1.72 eV, where its cross-section for each volume is 15 μm² per μm³ and ε is 1.7 + 6.1i for the polarisation that absorbs most. By 5 eV that cross-section has risen further, to 40. The sphere's plasmon needs ε₁ near −3.5 and a small ε₂.", "From 0.61 eV to 1.29 eV, ε₁ is negative for one polarisation and positive for another, and that is the widest of several such stretches. But to count as hyperbolic it has to be larger in size than ε₂ in both, and no such range is 0.05 eV wide. Within that stretch it comes nearest at 0.70 eV, where ε is −7.5 + 12i across c and 5.4 + 9.2i along c."]}, "run_times": {"this_property": ["r²SCAN+rVV10 single point with independent-particle optics (16 atoms, 162 k-points, 81-point k-mesh for the optics, 247 bands, k·p interpolation between the k-points): 30 s on 16 vCPUs (AMD EPYC)."]}}